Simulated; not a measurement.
{"series": "CHCCHCHCO*, on the clean faces of conductors", "what_changes": "the face", "about": "These values are gathered from the members' own records, and the series may have further members that aren't given here. A pair of members is compared in the methods that have both. The methods disagree on it if two put it in opposite orders, each by more than any stated margin, and it's otherwise too close to tell if one is within that margin. Signs are counted likewise. A percentage is null where the mean size is within the margin. Agreement between methods doesn't show that they're right.", "quantities": [{"quantity": "the energy of 5 CH4(g) + H2O(g) → CHCCHCHCO* + 9.5 H2(g), in eV", "methods_and_checks": ["Plane-wave PAW DFT. rev-vdW-DF2 made the structures and vibrations, from starts that learned potentials proposed, and r²SCAN+rVV10, optB88-vdW and RPBE are single points on those structures. optB88-vdW is close kin to rev-vdW-DF2, so their agreement shows little, and RPBE has no dispersion, so it binds large fragments too weakly. A star marks what is adsorbed. Each fragment is alone in its cell on a clean face, where a film that grows is crowded and rough. Energies are electronic, with no zero-point energy unless they say so. Against 9 binding energies of H, O and small molecules on Ru, Rh and Ir, derived from measurements, the mean absolute error was 0.33 eV (29% of the mean size) in rev-vdW-DF2, 0.49 (43%) in r²SCAN+rVV10, 0.33 (29%) in optB88-vdW and 0.29 (25%) in RPBE. In rev-vdW-DF2, all of them were too strong. RPBE's error is mostly that of NH₃ and two alkanes, which it binds too weakly or not at all. In rev-vdW-DF2, 7 differences between them of over 0.2 eV (0.61 on average) were 25% off, and 100% had the right sign. So rev-vdW-DF2 missed our pass mark (0.2 eV and 25%, with differences under 50% off and 85% right in sign). Trends between faces are barely tested. No measured case had a halogen, a precursor or a large ligand, or was on Mo or a compound."], "members": [{"member": "Ir(100)", "rev-vdW-DF2": 4.09, "r²SCAN+rVV10": 4.61, "optB88-vdW": 4.19, "RPBE": 6.04}, {"member": "Mo(110)", "rev-vdW-DF2": 2.97, "r²SCAN+rVV10": 3.47, "optB88-vdW": 3.03, "RPBE": 5.08}, {"member": "Pt(111)", "rev-vdW-DF2": 5.56, "r²SCAN+rVV10": 5.97, "optB88-vdW": 5.65, "RPBE": 7.56}], "agreement": {"margin": 0.05, "all methods but RPBE": {"on_each_member's_sign": {"agree": 3, "disagree": 0}, "on_each_pair's_order": {"agree": 3, "disagree": 0}}, "all methods": {"on_each_member's_sign": {"agree": 3, "disagree": 0}, "on_each_pair's_order": {"agree": 3, "disagree": 0}}, "r²SCAN+rVV10 against rev-vdW-DF2": {"on_each_member's_sign": {"agree": 3, "disagree": 0}, "on_each_pair's_order": {"agree": 3, "disagree": 0}, "mean_difference": 0.477, "mean_absolute_difference_as_percent_of_the_mean_size": 11.3, "mean_absolute_difference_in_changes_between_members_as_percent_of_their_mean_size": 4.2}, "optB88-vdW against rev-vdW-DF2": {"on_each_member's_sign": {"agree": 3, "disagree": 0}, "on_each_pair's_order": {"agree": 3, "disagree": 0}, "mean_difference": 0.0833, "mean_absolute_difference_as_percent_of_the_mean_size": 2.0, "mean_absolute_difference_in_changes_between_members_as_percent_of_their_mean_size": 1.5}, "RPBE against rev-vdW-DF2": {"on_each_member's_sign": {"agree": 3, "disagree": 0}, "on_each_pair's_order": {"agree": 3, "disagree": 0}, "mean_difference": 2.02, "mean_absolute_difference_as_percent_of_the_mean_size": 48.0, "mean_absolute_difference_in_changes_between_members_as_percent_of_their_mean_size": 6.2}}}]}